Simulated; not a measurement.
{"formula": "Ti6O", "space_group": "P-31c", "property": "electric field gradients and quadrupole couplings", "method": {"name": "r²SCAN", "program": "dft", "known_error": "In our tests on 74 crystals, 83 quadrupole couplings of various elements lay typically 10% from the measured ones, and within 25% four times in five, though small ones can be far off."}, "notes": ["The gradients are for atoms at rest. Vzz is the tensor's principal value of largest size. A coupling is the size of eQVzz/h, for the isotope's tabulated quadrupole moment Q (Stone, IAEA, INDC(NDS)-0833, 2021)."], "caution": "Some of these results are doubtful; see the notes after them.", "values": {"sites": {"Ti": {"Vzz_1e21_V_per_m2": -2.63, "asymmetry": 0.39, "Vzz_axis": "at 21° to its shortest bond (to O)", "isotope": "49Ti", "quadrupole_coupling_size_MHz": 15.7, "highest_NQR_line_MHz": 3.31}, "O": {"Vzz_1e21_V_per_m2": -0.18, "asymmetry": 0.0, "isotope": "17O", "quadrupole_coupling_size_MHz": 0.109, "highest_NQR_line_MHz": 0.033}}}, "structure": {"cell": {"a": 5.103, "c": 9.444}, "sites": [["Ti", "12i", -0.005, 0.3317, 0.619], ["O", "2c", "1/3", "2/3", 0.25]], "relaxed_in": "r²SCAN", "starting_structure": "a measured one from the Crystallography Open Database"}, "ground_state": {"method": "r²SCAN", "program": "dft", "energy_above_hull_meV_per_atom": 0, "magnetic_order": "none"}, "notes_on_the_results": {"notes": ["At O, a coarser mesh of k-points may change the gradient by up to a quarter, or by 0.04 × 10²¹ V/m² where it is small."]}, "run_times": {"this_property": ["r²SCAN single point with electric field gradients, 2 runs (14 atoms): 11 s (600 k-points) and 12 s (1,183 k-points) on 16 vCPUs (AMD EPYC)."]}}